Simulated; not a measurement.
{"step": "SiCl2I2* → SiClI2* + Cl*", "face": "NbSi₂(10-12)", "about": "Part of a network of reactions for the thermal atomic layer deposition of NbSi2 on itself. The slab was cut from the crystal at rev-vdW-DF2's lattice (a = 4.810, c = 6.607 Å), and is 7.6 Å thick, with its lowest 52% of atoms held and Si outermost. In rev-vdW-DF2 it had the lowest surface energy, by only 1 to 3%, of 24 endings of 6 low-index faces that aren't polar, each in its smallest cell, at chemical potentials midway between those of the film's equilibria with its two neighbouring solids. In rev-vdW-DF2's tests of this slab with Cl, CO and an adatom, a finer k-mesh than the energies' moved an energy of adsorption by up to 0.006 eV (0.5%), a wider cell (where the site was the same) by 0.01 eV (1.0%), and more held layers by 0.03 eV (2.5%), where the percentages are of those energies' mean size.", "method": "Plane-wave PAW DFT in our DFT code. rev-vdW-DF2 made the structures and vibrations, from starts that learned potentials proposed, and r²SCAN+rVV10, optB88-vdW and RPBE are single points on those structures. optB88-vdW is close kin to rev-vdW-DF2, so their agreement shows little, and RPBE has no dispersion, so it binds large fragments too weakly. A star marks what is adsorbed. Each fragment is alone in its cell on a clean face, where a film that grows is crowded and rough. Energies are electronic, with no zero-point energy unless they say so. The slab is Nb27Si60, with its lowest 45 atoms held, in a cell of 1.53 nm² by 27.5 Å, with a dipole correction. Its k-mesh is 2×2 shifted for structures and 3×3 shifted for energies, which are extrapolated from a Gaussian smearing of 0.2 eV. Each energy had a search for lower electronic states. rev-vdW-DF2's also tested for a magnet, and the other methods have spin only where it found one. Wavenumbers are with the slab held still, so by the reduced mass the stretch of a bond to one of its atoms is too low, by up to about half where that atom is much the lighter. Reactants and products are each at their lowest found, and apart, from runs that aren't among those timed here. For a metal complex that any cycle doses, a whole silane, H2, O2, O3 and N2O, that is only among the forms in which it lands from the gas. Free molecules and solids were relaxed in rev-vdW-DF2 too, in cells and meshes of their own, and each method has one cutoff for them and the slab. Atoms count as bonded within 1.22 times the sum of their covalent radii plus 0.1 Å, and hollows of different stacking aren't told apart.", "search": "The learned potential PET-MAD began 36 scans and 80 guesses with the bonds half made, and refined the lowest. Another learned potential climbed from 32 copies of the lowest tops. DFT tried 4 of the lowest paths, and a lower one may exist. Moves between sites and conformers are taken to be faster than the step. One calculator jumped between all these structures, which is the likely cause of any warning on its trajectory's energy.", "known_errors": ["Against 15 barriers of small molecules on Ru, Rh, Ir and NiAl, derived from measurements (three are those of functionals that match molecular beams, one of them RPBE), the mean absolute error was 0.41 eV (46% of the mean size) in rev-vdW-DF2, 0.50 (55%) in r²SCAN+rVV10, 0.35 (39%) in optB88-vdW and 0.16 (18%) in RPBE. On average rev-vdW-DF2 put the 7 from the gas 0.56 eV (77%) too low, the 5 splittings on the surface 0.29 eV (31%) too low and the 3 recombinations 0.28 eV (22%) too high. In rev-vdW-DF2, 29 differences between them of over 0.2 eV (0.87 on average) were 58% off, and 86% had the right sign. So rev-vdW-DF2 missed our pass mark (0.2 eV and 25%, with differences under 50% off and 85% right in sign). RPBE met it. Trends between faces are barely tested. No measured case had a halogen, a precursor or a large ligand, or was on Mo or a silicide.", "A random 162 steps were searched again on PET-MAD alone, about three times as hard and from another seed. In rev-vdW-DF2 its top was over 0.1 eV lower (about 14% of a typical barrier) in 24, and that much higher in 11. Only 10 of the lower ones were converged saddles that lead to the products, and those were at most 0.5 eV lower.", "As a test of the program alone, VASP made r²SCAN+rVV10 single points on the same structures for 1099 steps of smaller fragments without spin. Its barriers differed from our DFT code's by a mean 0.004 eV (0.6% of their mean size), and by at most 0.03."], "outcome": "On the lowest proposed path DFT couldn't converge this step's saddle, so the barrier is only an estimate, which may be too high or too low. The top is no stationary point: DFT relaxed it with its reacting coordinates held where PET-MAD's path was highest, and with springs on any other bond within the adsorbate that was about to part. Its distances from the slab were held too, as a first relaxation slid away from that point or was otherwise unsound. ", "reaction_energy_eV": {"rev-vdW-DF2": -1.45, "r²SCAN+rVV10": -1.4, "optB88-vdW": -1.35, "RPBE": -1.05, "range": "0.40 eV, 30% of their mean size (0.10 eV without RPBE)", "signs": "agree"}, "in_rev-vdW-DF2": {"apart": {"SiCl2I2*": "I to 1 Nb", "Cl*": "Cl to 1 Nb and 1 Si", "SiClI2*": "Si to 1 Nb; I to 1 Nb and 1 Si"}, "at_the_top": {"bonds_to_the_slab_Å": {"I5–Nb(s)": [2.91], "I5–Si(s)": [2.95]}, "own_bonds_Å": {"Cl1–Si2": 2.05, "Si2–Cl3": 2.15, "Si2–I4": 2.45, "Si2–I5": 2.56}, "bader_charge_e": -0.15, "bader_charges_e": {"Cl1": -0.72, "Si2": 1.89, "Cl3": -0.69, "I4": -0.38, "I5": -0.25}, "work_function_eV": {"clean": 4.98, "with_it": 4.71}, "d_band_centre_of_the_bonded_atoms_when_clean_eV": 0.64, "largest_move_of_a_slab_atom_Å": 0.17, "wavenumbers_cm-1": "6 27 32 35 50 63 76 104 110 122 135 207 376 405 538", "structure_Å": "Cl1 0.00 0.00 5.44; Si2 0.47 0.07 3.44; Cl3 0.57 2.16 2.92; I4 2.66 -0.95 3.03; I5 -1.46 -0.99 2.14; Nb(s) -0.59 -0.89 -0.63; Si(s) -2.98 -2.14 -0.11"}}, "notes": ["SiCl2I2* is taken as it lands from the gas, with no full bond from its Si to the slab. A form with one may be much lower, and may be the one in which it lands on another face.", "In RPBE the reactant lies above the free molecule at this structure, so that method's rates here mean little."], "run_times": ["a search for a fragment's poses with the learned potential PET-MAD (92 atoms): 782 s on 16 vCPUs (AMD EPYC).", "a search for a step's saddles with the learned potential PET-MAD (92 atoms): 2,844 s on 16 vCPUs (AMD EPYC).", "rev-vdW-DF2 search for a saddle and its ends in our DFT code, with the learned potential PET-MAD choosing the steps (92 atoms): 3,904 s on 16 vCPUs (AMD EPYC).", "rev-vdW-DF2 relaxation of a slab in our DFT code (87 atoms): 33 s on 16 vCPUs (AMD EPYC).", "rev-vdW-DF2 single point on a slab in our DFT code, with a search for lower electronic states, 3 runs (87 to 92 atoms): 26 to 355 s each on 16 vCPUs (AMD EPYC).", "r²SCAN+rVV10 single point on a slab in our DFT code, with a search for lower electronic states, 2 runs (87 to 92 atoms): 167 to 272 s each on 16 vCPUs (AMD EPYC, Intel Xeon).", "optB88-vdW single point on a slab in our DFT code, with a search for lower electronic states, 2 runs (87 to 92 atoms): 63 to 108 s each on 16 vCPUs (AMD EPYC, Intel Xeon).", "RPBE single point on a slab in our DFT code, with a search for lower electronic states, 2 runs (87 to 92 atoms): 49 to 92 s each on 16 vCPUs (AMD EPYC, Intel Xeon).", "searches for saddles and their ends with a learned potential, and not DFT (92 atoms): 35 s on one shared H100.", "rev-vdW-DF2 relaxation of a held top in our DFT code, with the learned potential PET-MAD choosing the steps (92 atoms): 90 s on 16 vCPUs (AMD EPYC).", "rev-vdW-DF2 force constants of an adsorbate by finite differences in our DFT code (92 atoms): 362 s on 16 vCPUs (AMD EPYC)."]}